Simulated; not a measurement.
{"film": "amorphous In–Ga–Zn oxide (In:Ga:Zn = 2:1:2)", "defect": "one added H", "method": "Plane-wave PAW DFT in VASP 6.6.1, with the potentials In_d, Ga_d_GW, Zn, O and H, at 450 eV, in a periodic amorphous cell of about 72 metal atoms, made self-consistent at the one k-point (¼, ¼, ¼). Each run begins with a rough one in PBEsol, which in a charged cell gives a BRMIX warning, as it starts from neutral atoms. Every run is a single point at a structure that r²SCAN relaxed in our DFT code, in a cell that a learned potential had quenched. A defect's structure is a minimum from a search about one site. It needn't be the lowest there, nor its charge the stable one. The cell has one defect for about 100 O, and a uniform background cancels any charge. Its O are matched to the perfect film's by the least movement, which also names any vacant site, and a distance from the defect is from the nearest of that site and its H. r²SCAN and LAK are meta-GGAs, and HSE06 is a screened hybrid. A quadrupole coupling, as NMR sees it, is C_Q = eQV_zz/h, where V_zz is the largest principal value in size of the electric field gradient at the nucleus, with the atoms at rest and no spin. η is that tensor's asymmetry, from 0 to 1, and near 1 the sign of C_Q means little. Q is 2.85783 for ²H, −25.58 for ¹⁷O, 772 for ¹¹⁵In, 107 for ⁷¹Ga and 122 for ⁶⁷Zn, in mb (Pyykkö, Mol. Phys. 116, 1328, 2018), the last good to 8%. The cores are frozen, so their polarisation is left out. The atoms described are any H, any hydroxyl's O, the nearest metal to any H on metal and, where electrons are trapped, the nearby metal or pair of metals whose spheres gain most s electrons in r²SCAN. Beside an H, those must also match the metals that hold the electrons in our DFT code. If that leaves no O or no metal, the most changed one is added, which is that within 4 Å whose 1s level the defect moves most, up or down. In, Ga and Zn count as bonded to O within 2.65, 2.35 and 2.5 Å, and to H within 2.45, 2.2 and 2.25, and H to O within 1.3.", "film's_making": "The film is modelled by 7 cubic, periodic and stoichiometric cells of 161 atoms, with no surface and no hydrogen of their own. A learned potential cooled each from a melt, at 10 K/ps from 1,900 to 700 K, at no pressure. 1 more of this film's cells was dropped for beginning to crystallise. r²SCAN relaxed the cells to zero pressure, though a cube keeps a shear stress of about 1 GPa, and aged them: it put a vacancy (neutral, and +2) or a proton at each O, or a hydride beside each metal atom, relaxed, undid that and relaxed again, and kept any form that was over 0.04 eV lower with no O–O or metal–metal bond. A wider search can still find lower ones. A sputtered or ALD film isn't made so, and its structure may differ.", "known_errors": "Against PySCF's r²SCAN with all electrons in 11 small molecules, the gradients at In, Ga and Zn were on average 10 to 12% too small with the usual potentials, and 2 to 4% with semicore ones, which free the next s and p shells. With either they were about 4% too small at O, and 3% too large at H. In four cells of amorphous InGaZnO₄, semicore potentials raised In's by 10%, Ga's by 9% and Zn's by 4%. No value here is corrected for that. In five defects' cells with the usual potentials, a cutoff of 600 eV or four k-points moved an element's in r²SCAN by under 1% on average. No larger cell was tried, and no second code has repeated a film.", "lab_check": "Against seven measured couplings of Zn, Ga and O in crystalline oxides and hydroxides, r²SCAN's median miss was 20%, which misses our bar of 15%, LAK's 20% and HSE06's 18%. r²SCAN's were 20 to 26% too small at three Ga, 43% at the one Zn, and up to 17% too large at three O. With semicore potentials, which we tried afterwards, its median miss was 18%. We found none at In or H, or in a film.", "series": "Quadrupole couplings: added H atoms in amorphous In–Ga–Zn oxide (In:Ga:Zn = 2:1:2)", "cell": {"name": "cell 4, site 146", "atoms_with_no_defect": "In28 Ga14 Zn28 O91", "side_Å": 12.72, "film's_density_g/cm³": 6.03}, "charge": "+1", "hydrogen_is": "a hydroxyl", "atoms_within_4_Å_of_the_defect_or_described_below,_by_their_numbers_in_this_cell,_xyz_in_Å": "H 161: 0.00 0.00 0.00; O 88: -0.20 -0.94 0.16; O 135: -0.84 2.03 -0.73; Zn 44: -2.22 -1.02 -0.40; Zn 66: 0.87 -2.21 -1.01; In 25: 0.37 -1.66 2.19; O 84: 2.20 1.72 0.09; Zn 52: -2.11 1.85 0.66; O 129: -2.78 0.07 1.17; Zn 62: 2.61 0.58 -1.46; O 114: -2.31 -0.28 -2.19; Zn 59: 2.27 1.13 1.95; O 139: 2.68 -1.31 -1.15; O 136: 2.36 -0.80 2.04; In 2: -0.50 -0.16 -3.22; O 146: 1.41 0.66 -2.93; In 27: 0.80 3.29 -0.32; O 99: 0.15 -2.13 -2.90; O 159: -0.07 -0.24 3.62; O 127: -1.42 2.11 2.67; O 97: 1.93 -3.28 0.56; Zn 51: -1.66 2.71 -2.34; O 79: -2.66 -2.84 -0.84", "nuclei": [{"nucleus": "²H of atom 161", "is": "a hydroxyl's H", "neighbours_(and_how_many_O_each_metal_has)": "nearest O at 0.976 and 2.31 Å; its O has Zn at 2.03 Å (5 O), Zn at 2.10 Å (4 O), In at 2.23 Å (5 O)", "C_Q_MHz": {"r²SCAN": 0.27, "LAK": 0.271, "HSE06": 0.271}, "η": {"r²SCAN": 0.02, "LAK": 0.02, "HSE06": 0.02}}, {"nucleus": "¹⁷O of atom 88", "is": "a hydroxyl's O", "neighbours_(and_how_many_O_each_metal_has)": "Zn at 2.03 Å (5 O), Zn at 2.10 Å (4 O), In at 2.23 Å (5 O); H at 0.976 Å", "from_the_defect_Å": 0.98, "in_the_perfect_film": "Zn at 1.90 Å (5 O), Zn at 1.92 Å (4 O), In at 2.06 Å (5 O)", "moved_from_there_Å": 0.15, "in_the_perfect_film_in_r²SCAN": {"C_Q_MHz": 3.91, "η": 0.69}, "C_Q_MHz": {"r²SCAN": -6.07, "LAK": -6.35, "HSE06": -6.11}, "η": {"r²SCAN": 0.33, "LAK": 0.31, "HSE06": 0.33}}, {"nucleus": "⁶⁷Zn of atom 44", "is": "the most changed metal within 4 Å", "neighbours": "O at 1.92, 1.94, 1.99 and 2.10 Å; nearest metal In at 3.04 Å", "from_the_defect_Å": 2.48, "in_the_perfect_film": "O at 1.92, 1.96, 1.97 and 2.05 Å; nearest metal Zn at 2.99 Å", "moved_from_there_Å": 0.17, "in_the_perfect_film_in_r²SCAN": {"C_Q_MHz": -14.1, "η": 0.68}, "C_Q_MHz": {"r²SCAN": 23.6, "LAK": 24.1, "HSE06": 24.2}, "η": {"r²SCAN": 0.43, "LAK": 0.43, "HSE06": 0.45}}], "other_atoms_within_4_Å": {"columns": "the atom (and its neighbours), its distance from the defect in Å, C_Q in MHz in the perfect film in r²SCAN, the same here in r²SCAN, LAK and HSE06, and η here in r²SCAN", "rows": ["O 135 (InZn2) 2.31 4.26 3.14 2.91 3.25 0.38", "Zn 66 (5 O) 2.58 15.0 12.4 12.8 12.5 0.84", "In 25 (5 O) 2.77 243 -221 -220 -234 0.32", "O 84 (In2Zn2) 2.79 1.65 1.48 1.36 1.54 0.82", "Zn 52 (4 O) 2.89 26.2 24.9 25.3 25.5 0.81", "O 129 (In2Zn2) 3.01 3.41 3.46 3.31 3.57 0.47", "Zn 62 (4 O) 3.05 22.0 18.2 18.5 18.6 0.38", "O 114 (In2Zn) 3.19 5.87 5.93 5.54 6.21 0.49", "Zn 59 (4 O) 3.20 22.5 20.0 20.6 20.4 0.10", "O 139 (InGaZn2) 3.20 -1.43 1.46 1.44 1.44 0.68", "O 136 (In3Zn) 3.23 -1.33 -0.89 -0.89 0.84 0.87", "In 2 (5 O) 3.26 -126 -97 -95 -103 0.67", "O 146 (InGaZn) 3.32 4.74 4.65 4.26 4.88 0.31", "In 27 (6 O) 3.40 156 -161 -161 -168 0.76", "O 99 (In2Zn2) 3.60 -1.83 -1.83 -1.72 -1.86 0.63", "O 159 (In2Ga) 3.63 5.33 5.37 4.96 5.64 0.78", "O 127 (InGaZn2) 3.69 3.36 3.49 3.25 3.70 0.86", "O 97 (In2GaZn) 3.84 2.39 -2.00 -1.95 -2.05 0.88", "Zn 51 (4 O) 3.95 19.9 21.5 22.0 22.0 0.42", "O 79 (InZn3) 3.98 -2.79 -2.91 -2.73 -2.98 0.84"]}, "run_times": ["r²SCAN ground state, with core levels and field gradients, in VASP, 2 runs (161 to 162 atoms): 453 to 863 s each on 16 vCPUs (AMD EPYC, Intel Xeon).", "LAK ground state, with core levels and field gradients, in VASP (162 atoms): 923 s on 16 vCPUs (AMD EPYC).", "HSE06 ground state, with core levels and field gradients, in VASP (162 atoms): 2,404 s on 16 vCPUs (AMD EPYC)."]}